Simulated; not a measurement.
{"formula": "CoBr2·4H2O", "space_group": "P2_1/c", "property": "band gap", "method": {"name": "HSE06, without phonons or spin–orbit coupling", "program": "dft", "known_error": "In our tests on 44 magnetic insulators of 3d metals, HSE06 missed the measured gap, mostly an edge of absorption, by 0.7 eV on average, and was usually too wide."}, "notes": ["Excitations within a partly filled d shell can absorb light far below this gap.", "Coordinates of k are in the reciprocal axes of the conventional cell.", "The remaining notes are on the crystal's structure and ground state.", "r²SCAN+U+rVV10 can choose the wrong magnetic order, or give one to a crystal that really has none."], "caution": "The crystal's structure or ground state is in some doubt; see the notes after the results.", "values": {"band_gap_eV": 4.63, "gap_type": "direct", "valence_top_at": "zone-boundary point k = (0.5, 0, 0)", "conduction_bottom_at": "zone-boundary point k = (0.5, 0, 0)", "least_direct_gap_eV": 4.63, "sizes_of_the_largest_moments_within_atomic_spheres_μB": {"Co": 2.62}}, "structure": {"cell": {"a": 6.139, "b": 6.911, "c": 8.49, "beta": 110.31}, "sites": [["Co", "2a", 0, 0, 0], ["O", "4e", 0.0093, 0.006, 0.2461], ["O", "4e", 0.2352, 0.2247, 0.0559], ["H", "4e", 0.1095, 0.5611, 0.2151], ["H", "4e", 0.1111, 0.5714, 0.8385], ["H", "4e", 0.3198, 0.2438, 0.979], ["H", "4e", 0.3578, 0.2184, 0.1662], ["Br", "4e", 0.3334, 0.7383, 0.0873]], "relaxed_in": "r²SCAN+U+rVV10 (U = 2.3 eV on Co)", "starting_structure": "a calculated one from the Materials Project"}, "ground_state": {"method": "r²SCAN+U+rVV10", "program": "dft", "energy_above_hull_meV_per_atom": 4, "band_gap_eV": 3.56, "magnetic_order": "ferromagnetic", "kind_of_order_is_decided_in_this_method": false}, "notes_on_the_results": {"notes": ["Both edges belong to the minority spin.", "The remaining notes are on the crystal's structure and ground state.", "The magnetic order is undecided, since the lowest states are too close to rank with confidence.", "The gap depends on the order: in r²SCAN+U+rVV10 and on the same k-points, another state, with opposed spins and no net moment, has a gap that is 0.08 eV wider."]}, "run_times": {"this_property": ["HSE06 single point with band energies (30 atoms, 20 k-points, bands at 8 k-points, spin-polarised): 47 s on 16 vCPUs (AMD EPYC)."]}}